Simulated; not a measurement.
{"formula": "CaRhZnSi2", "space_group": "I-4m2", "property": "plasma frequency and Fermi velocity", "method": {"name": "r²SCAN", "program": "The DFT code and BoltzTraP2 26.3.1", "known_error": "In our tests on 28 metals, its plasma frequencies missed the measured ones by 13% in the median and were mostly too high, most of all in the magnets Fe and FeSn, at 1.7 and 2.6 times the measured."}, "notes": ["BoltzTraP2 interpolated the bands from 525 irreducible k-points. The sums over the Fermi surface are at 300 K, without spin–orbit coupling. The plasma frequency is Drude's, unscreened. All electrons are taken to have one mean free path λ, which isn't calculated. Correlations that make electrons heavier are left out."], "structure": {"cell": {"a": 4.068, "c": 10.192}, "sites": [["Ca", "2a", 0, 0, 0], ["Rh", "2c", 0, 0.5, 0.25], ["Zn", "2d", 0, 0.5, 0.75], ["Si", "4e", 0, 0, 0.3824]], "relaxed_in": "r²SCAN", "starting_structure": "a calculated one from the Open Quantum Materials Database"}, "values": {"plasma_frequency_eV": 4.68, "rms_fermi_velocity_1e5_m_per_s": 5.28, "resistivity_times_mean_free_path_1e-16_ohm_m2": 12.7, "lowest_plasma_frequency_eV": 4.51, "highest_plasma_frequency_eV": 4.77, "resistivity_times_mean_free_path_along_best_axis_1e-16_ohm_m2": 12.3, "resistivity_times_mean_free_path_along_worst_axis_1e-16_ohm_m2": 13.4}, "ground_state": {"method": "r²SCAN", "program": "dft", "energy_above_hull_meV_per_atom": 61, "magnetic_order": "none"}, "notes_on_the_results": {"notes": ["The plasma frequency is 4.77 eV in the ab plane and 4.51 along c, with a root mean square of 4.68. On their own k-mesh, these sums have 0.51 states per eV and atom at the Fermi level.", "The resistivity times λ is 12.3 × 10⁻¹⁶ Ω m² in the ab plane and 13.4 along c, with a harmonic mean of 12.7."]}, "run_times": {"this_property": ["r²SCAN single point with band energies, 4 runs (5 atoms, 512 k-points): from 12 s (bands at 89 k-points) to 23 s (bands at 264 k-points) on 4 vCPUs (AMD EPYC), summing to 74 s.", "r²SCAN single point with band energies (5 atoms, 512 k-points, bands at 525 k-points): 11 s on 16 vCPUs (AMD EPYC).", "BoltzTraP2, band interpolation and Boltzmann transport, 3 runs (5 atoms, 4 bands): from 8 s (89 irreducible k-points) to 10 s (264 irreducible k-points) on 4 vCPUs (AMD EPYC), summing to 27 s.", "Together these used 9.7 vCPU-minutes."]}}